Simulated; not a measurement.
{"formula": "Ca4AgInN2", "space_group": "Amm2", "property": "optical response and colour of a metal", "method": {"name": "r²SCAN", "program": "dft", "known_error": "In our tests on 21 metals, its reflectance near 633 nm missed the measured one by 4 percentage points in the median, but by 19 to 28 in copper, TiN and AuAl₂, and in an earlier test by 38 in VN."}, "notes": ["The spectrum is that of independent particles, without local fields or spin–orbit coupling. The free electrons' damping isn't calculated, but taken as 0.1 eV. The transitions between bands are smeared by 0.1 eV, and their lifetimes, which would smooth peaks and dips, are left out.", "A reflectance is a flat surface's at normal incidence, and the colour is that of its mirror reflection in daylight. They and ε are means over polarisations. The film is free-standing and has that mean ε, and the sunlight is AM1.5G. The sphere is far smaller than the wavelength, and a value for a range is a mean over photon energy. The dip is the lowest clear local minimum from 390 to 750 nm, and its place is only rough.", "The lowest plasmon is taken as the first energy at which ε₁ rises through zero with an ε₂ under 2, or under 5 if that zero is sharp. The strongest peak of energy loss can lie far higher. Over 8 eV ε₁ often grazes zero, so the plasmon can be many eV wide, and another zero could have counted. Its energy hasn't been tested against measurement."], "values": {"unscreened_plasma_energy_of_free_electrons_eV": 2.32, "least_unscreened_plasma_energy_over_polarisations_eV": 0.74, "polarisation_of_plasmon_and_onset": "along b", "lowest_plasmon_eV": 10.8, "interband_onset_eV": null, "reflectance_percent": {"450 nm": 37, "550 nm": 42, "633 nm": 44, "650 nm": 44}, "permittivity_at_633_nm": {"ε1": 3.7, "ε2": 8.9}, "dip_in_reflectance": {"wavelength_nm": 410, "reflectance_percent": 30}, "interband_ε2": {"0.5 eV": 33, "0.75 eV": 23, "1 eV": 16, "1.25 eV": 8.1, "1.5 eV": 9.6, "2 eV": 9.1, "3 eV": 6.0, "5 eV": 4.0}, "colour_CIELAB": {"L*": 70, "a*": 0, "b*": 5, "C*": 5}, "sunlight_absorbed_by_an_opaque_piece_percent": 53, "daylight_through_a_10_nm_film_percent": 41, "width_of_hyperbolic_range_eV": 0.28, "absorption_of_a_small_sphere_in_water_um2_per_um3": {"400 to 700 nm": 27, "700 to 1350 nm": 8.8}, "mean_interband_ε2_from_800_to_2500_nm": 16}, "structure": {"cell": {"a": 4.987, "b": 3.515, "c": 19.474}, "sites": [["Ca", "2a", 0, 0, 0], ["Ca", "2a", 0, 0, 0.1649], ["Ca", "2b", 0.5, 0, 0.3972], ["Ca", "2b", 0.5, 0, 0.5637], ["Ag", "2a", 0, 0, 0.8126], ["In", "2b", 0.5, 0, 0.7487], ["N", "2a", 0, 0, 0.5833], ["N", "2b", 0.5, 0, 0.9785]], "relaxed_in": "r²SCAN", "starting_structure": "a calculated one from the Open Quantum Materials Database"}, "ground_state": {"method": "r²SCAN", "program": "dft", "energy_above_hull_meV_per_atom": 31, "magnetic_order": "none"}, "notes_on_the_results": {"notes": ["The free electrons' plasma energy is 2.32 eV (2.3 along a, 3.2 along b and 0.7 along c). The plasmon is given for light polarised along b, where the crystal conducts best. That polarisation's ε₁ first rises through zero at 2.82 eV, but with an ε₂ of 3.6 that is too damped to count as a plasmon. With such a loss a zero counts only if its width is under a fifth of its energy, and this one's width is 1.17 eV. The lowest zero that is sharp, or has little loss, is the plasmon at 10.80 eV.", "Up to 8 eV, the mean ε₂ of the transitions between bands has local peaks of 11 at 2.2 eV and 3.6 at 7.3 eV. For light polarised along b, the ε₂ of the transitions between bands is already over 1 at 0.3 eV, the lowest energy that is looked at, so no onset is given. A clear window, in which it stays under 1 just above the plasmon, is looked for only where the plasmon lies under 5 eV.", "At 633 nm, by axis, ε is 2.1 + 9.9i along a, −4.1 + 5.6i along b and 13 + 11i along c. Depending on the polarisation, it reflects 38% along a, 54% along b and 40% along c, a contrast of 15 points by the unrounded values.", "The absorption of a small sphere of it in water has no strong, clear peak between 0.5 and 5 eV, but rises to 82 μm² per μm³ by 5 eV. The sphere's plasmon needs ε₁ near −3.5 and a small ε₂.", "From 0.99 eV to 1.27 eV the crystal is hyperbolic: ε₁ is negative for one polarisation and positive for another, and in both larger in size than ε₂. The loss matters least at 1.12 eV, where ε is −8.6 + 16i along a, −16 + 13i along b and 12 + 3.7i along c. Its lower end is set by the negative ε₁, and just beyond it ε is −21 + 22i along b. Its upper end is set by the negative ε₁, and just beyond it ε is −10 + 10i along b. The next widest such range is from 0.55 to 0.76 eV."]}, "run_times": {"this_property": ["r²SCAN single point with independent-particle optics (8 atoms, 384 k-points, 192-point k-mesh for the optics, 111 bands, k·p interpolation between the k-points): 2.1 min on 4 vCPUs (AMD EPYC)."]}}